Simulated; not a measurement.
{"formula": "Cu2CdGeTe2Se2", "space_group": "Fmm2", "property": "point defect", "of": {"defect": "Li on Cd's site"}, "method": {"name": "r²SCAN+rVV10 supercell at one k-point, searched from several starting structures in PBEsol, corrected for its size, and set against HSE06's band edges", "program": "VASP 6.6.1, with our DFT code for the band edges and the permittivity, and pydefect 0.10.1 for the correction", "known_error": "Twenty-four acceptors' levels were 0.26 eV from measured ones on average, and mostly too deep; formation energies were 0.5 eV off for Schottky and Frenkel pairs, nearly all in halides, and a like calculation of neutral oxygen vacancies was 0.8 eV off; those tests had no host whose gap r²SCAN closes."}, "notes": ["Charges from +1 to −1 were calculated, in a supercell of 48 atoms whose images lie 11.0 Å apart. There, at one mean-value k-point, away from Γ, VASP relaxed eight defect structures with PBEsol, and then, with r²SCAN+rVV10, the best at each charge that the defect held. A relaxation stops, often at its first step in the second functional, once it is predicted to gain under 4 meV more in the first or 8 meV in the second, and that gain is counted. One that runs out of steps may have up to 50 meV left. The size correction (after Kumagai and Oba) uses a static permittivity of 12.8 to 13.6 by axis, from our DFT code's perturbation theory with r²SCAN. That functional gives this crystal a direct gap of only 0.06 eV, so the permittivity is a rough one, from a coarse k-mesh that avoids the points of high symmetry.", "The remaining notes are on the crystal's structure and ground state.", "r²SCAN+rVV10 puts Cu's and Ag's filled d levels too high, so such a compound's gap is typically 0.6 to 1.1 eV too narrow, and can close."], "caution": "Some of these results are doubtful; see the notes after them.", "values": {"host_band_gap_eV": 0.61, "stable_charges": [0, -1], "transition_levels": [{"charges": "0/-1", "above_valence_band_eV": 0.03, "below_conduction_band_eV": 0.58, "kind": "shallow acceptor"}], "formation_energy_with_fermi_level_at_valence_band_top_eV": {"0": 0.51, "-1": 0.54}, "formation_energy_with_fermi_level_in_mid_gap_eV": 0.24, "growth_for_these_energies": {"favours_the_defect": "most", "chemical_potentials_from_elements_at_0_K_eV": {"Li": -2.0, "Cd": -0.95}, "in_equilibrium_with": ["the phases into which the crystal would decompose, in its place", "solid CdSe from the Materials Project", "solid GeTe from Alexandria", "solid Cu₅Ge₂Se₇ (structure by analogy)", "solid Cu₃GeTe₄ (structure by analogy)", "solid Li₂CdGeSe₄ from OQMD"]}}, "structure": {"cell": {"a": 8.407, "b": 8.452, "c": 11.439}, "sites": [["Cu", "8b", 0.25, 0.25, 0], ["Cd", "4a", 0, 0, 0.2255], ["Ge", "4a", 0, 0, 0.732], ["Te", "8c", 0, 0.2381, 0.8752], ["Se", "8d", 0.2285, 0, 0.6016]], "relaxed_in": "r²SCAN+rVV10", "starting_structure": "a calculated one from the Open Quantum Materials Database"}, "ground_state": {"method": "r²SCAN+rVV10", "program": "our DFT code", "energy_above_hull_meV_per_atom": 30, "magnetic_order": "none"}, "notes_on_the_results": {"notes": ["Aligned by the mean electrostatic potential, HSE06's valence-band top lies 0.42 eV below r²SCAN+rVV10's, and its conduction-band bottom 0.15 eV above r²SCAN+rVV10's, whose gap is 0.04 eV with the supercell's settings. Since its bands meet or nearly do, r²SCAN+rVV10's edges needn't be the same states as HSE06's, so whatever rests on them is rough. Spin–orbit coupling is left out, and may narrow that gap by up to a few tenths of an eV. Unless it is said below, a deep level stays put while those edges move, so its depth changes by that edge's shift.", "The level (0/−1) is shallow: no deeper state of its hole was found by a search that began in PBEsol, and a hydrogen-like model with a calculated band mass of 0.39 free-electron masses binds it by roughly 0.03 eV.", "At a charge of −1, it has 2 Se at 2.58 Å and 2 Te at 2.74 Å, where Cd had 2 Se at 2.69 Å and 2 Te at 2.80 Å.", "These energies put the crystal 30 meV per atom above its competing phases of other formulas, which is within the functional's error, so it is taken as level with them, which narrows the chemical potentials' range or fixes them.", "With the Fermi level less than 0.07 eV below the conduction-band bottom its energy is below zero, so it would form until it had pushed the Fermi level back.", "With so narrow a gap in r²SCAN the bands are far from parabolic, so the band mass is rough, and so is a shallow level's depth. Only the nearest neighbours are listed, so longer bonds may be left out."]}, "run_times": {"this_property": ["Our DFT code, r²SCAN single point, 2 runs (8 atoms): 12 s (4×4×4 k-mesh) and 37 s (432 k-points) on 4 vCPUs (AMD EPYC).", "Our DFT code, r²SCAN single point with band energies (8 atoms, 245 k-points, bands at 183 k-points): 16 s on 16 vCPUs (AMD EPYC).", "Our DFT code, r²SCAN single point with band energies, 3 runs (8 atoms): from 17 s (5×5×5 k-mesh, bands at 4 k-points) to 25 s (245 k-points, bands at 4 k-points) on 4 vCPUs (AMD EPYC), summing to 64 s.", "Our DFT code, HSE06 single point with band energies, 2 runs (8 atoms, 75 k-points): 90 s (bands at 4 k-points) and 1.7 min (bands at 3 k-points) on 16 vCPUs (AMD EPYC).", "Our DFT code, HSE06 single point (8 atoms, 75 k-points): 66 s on 16 vCPUs (AMD EPYC).", "Our DFT code, r²SCAN DFPT permittivity and Born charges with their ground state (8 atoms, 45 k-points): 14 min on 4 vCPUs (AMD EPYC).", "Our DFT code, r²SCAN DFPT Γ-point phonons with their ground state (8 atoms, 45 k-points): 14 min on 16 vCPUs (AMD EPYC).", "pydefect, finite-size charge corrections, 7 runs: 2 to 3 s each on 4 vCPUs (AMD EPYC), summing to 16 s.", "Its runs, timed or not, include those on the perfect crystal, and any on an element, but not those behind its hull of competing phases."]}}